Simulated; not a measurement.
{"formula": "ZnMnCrS4", "space_group": "Imma", "property": "surface energy and work function", "of": {"face": "(0 1 1)", "termination": "half a plane of Cr, with Zn at 0.71 Å beneath it as cut"}, "method": {"name": "r²SCAN on a slab", "program": "dft", "known_error": "In our r²SCAN tests on four faces of Fe and Ni, work functions were 0.25 to 1.0 eV too low, and Fe's mean surface energy matched measurement; other magnets' are untested."}, "notes": ["The slab was started in the crystal's magnetic order, and no other was tried at the face.", "The surface stress is rough: in our test on one face of a metal, it went from 0.8 to 1.9 N/m with the mesh and the thickness.", "The moments are sizes, for each element's outermost atoms, however deep those lie. Each is within a sphere whose radius is about 0.4 of its atom's shortest bond, so a change in that bond at the face changes the value by that alone.", "The cut leaves half of one plane on each side, and a face that ends in a whole plane can have very different values.", "The cut breaks 6.9 Cr–S (2.41 Å) and 4.6 Zn–S (2.33 Å) bonds per nm², for the two new faces together.", "The slab is bare and stoichiometric. A learned potential (PET-OMat) chose its cut and starting positions, from which r²SCAN relaxed it. A reconstruction may have been missed, and no other thickness was tried.", "The remaining notes are on the crystal's structure and ground state.", "Without a U, r²SCAN can turn an insulating sulfide or selenide with moments into a metal, as r²SCAN did GaV₄S₈ in our tests, though most such metals had no gap in HSE06 either.", "r²SCAN can give a metal moments that are too large, or that the real one lacks, and can choose the wrong order."], "structure": {"cell": {"a": 7.066, "b": 7.106, "c": 10.128}, "sites": [["Zn", "4e", 0, 0.25, 0.6284], ["Mn", "4c", 0.25, 0.25, 0.25], ["Cr", "4a", 0, 0, 0], ["S", "8h", 0, 0.016, 0.2375], ["S", "8i", 0.2312, 0.25, 0.0054]], "relaxed_in": "r²SCAN", "starting_structure": "a calculated one from the Alexandria database", "slab": {"atoms": 56, "thickness_A": 11.6, "surface_cell": {"a": 7.12, "b": 12.27, "gamma": 89.5}}}, "values": {"surface_energy_J_per_m2": 0.87, "work_function_eV": 4.54, "tensile_surface_stress_averaged_over_directions_N_per_m": -0.3, "outer_atoms_move_out_from_slab_middle_A": {"Cr": -0.27}, "moment_within_spheres_of_topmost_atoms_μB": {"Cr": 3.29, "Mn": {"least": 3.37, "greatest": 3.88}}, "their_moment_within_spheres_in_the_crystal_μB": {"Cr": 2.75, "Mn": 3.81}}, "ground_state": {"method": "r²SCAN", "program": "dft", "energy_above_hull_meV_per_atom": 26, "magnetic_order": "ferromagnetic"}, "notes_on_the_results": {"notes": ["Another cut of this face gives 0.91 J/m², as the mean of its two sides."]}, "run_times": {"this_property": ["The learned potential PET-OMat, first guess at the structure, which DFT may not use (14 atoms): 12 s on 4 vCPUs (AMD EPYC).", "The learned potential PET-OMat, screening and relaxations of candidate slabs, 4 runs (at most 96 atoms): from 95 s (1 face) to 7.8 min (12 faces) on 16 vCPUs, summing to 17 min.", "r²SCAN relaxation in a fixed cell, 6 runs (spin-polarised, cell with vacuum): from 1.9 min (28 atoms, 36 k-points, 6 steps) to 7.8 min (56 atoms, 18 k-points, 6 steps) on 16 vCPUs, summing to 23 min.", "r²SCAN single point, 11 runs (spin-polarised): from 56 s (14 atoms, 768 k-points) to 5.2 min (28 atoms, 480 k-points) on 16 vCPUs, summing to 30 min.", "Together these used 19 vCPU-hours.", "These runs were for 6 cuts of its faces together."]}}